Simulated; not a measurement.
{"formula": "Ag2ZnIn2S5", "space_group": "Cm", "property": "surface energy and band edges", "of": {"face": "(0 0 1)", "terminations": ["Ag, with S at 1.54 Å beneath it as cut", "Ag, with S at 0.78 Å and S at 1.90 Å beneath it as cut"]}, "method": {"name": "r²SCAN on a slab", "program": "dft"}, "notes": ["The cut isn't flat, but goes round some atoms.", "The cut breaks 9.6 Ag–S (2.56 Å) and 2.4 Zn–S (2.41 Å) bonds per nm², for the two new faces together.", "The slab's two sides differ, so its energy and stress are their means, and any pair of numbers is in the order of the terminations.", "The slab is bare and stoichiometric. A learned potential (PET-OMat) chose its cut.", "The remaining notes are on the crystal's structure and ground state.", "r²SCAN puts Cu's and Ag's filled d levels too high, so such a compound's gap is typically 0.6 to 1.1 eV too narrow, and can close."], "caution": "Some of these results are doubtful; see the notes after them.", "structure": {"cell": {"a": 20.972, "b": 3.984, "c": 5.849, "beta": 106.12}, "sites": [["Ag", "2a", 0, 0, 0], ["Ag", "2a", 0.2118, 0, 0.206], ["Zn", "2a", 0.4117, 0, 0.4127], ["In", "2a", 0.6032, 0, 0.6118], ["In", "2a", 0.8092, 0, 0.8003], ["S", "2a", 0.1066, 0, 0.8678], ["S", "2a", 0.3167, 0, 0.067], ["S", "2a", 0.5033, 0, 0.2746], ["S", "2a", 0.7061, 0, 0.4747], ["S", "2a", 0.903, 0, 0.6209]], "relaxed_in": "r²SCAN", "starting_structure": "a calculated one, made by putting other elements into a structure from the Materials Project or the Crystallography Open Database and relaxing it with the learned potential PET-OMat", "slab": {"atoms": 40, "thickness_A": 22.5, "surface_cell": {"a": 3.98, "b": 10.67, "gamma": 79.2}}}, "values": {"mean_surface_energy_J_per_m2": null, "ionisation_energy_eV": null, "electron_affinity_eV": null}, "ground_state": {"method": "r²SCAN", "program": "dft", "energy_above_hull_meV_per_atom": 21, "magnetic_order": "none"}, "notes_on_the_results": {"notes": ["As cut, the slab seems to have an electric field inside, from a polar cut or from charge that passes between its sides, and it wasn't relaxed. Another termination of this face needn't have one. Such a field tilts a slab's levels, and makes its energy depend on its thickness. So its figures are unreliable, and none is given as a value."], "on_the_method": {"known_error": "None applies, since it gives no value."}}, "run_times": {"this_property": ["The learned potential PET-OMat, first guess at the structure, which DFT may not use (10 atoms): 14 s on 4 vCPUs (AMD EPYC).", "The learned potential PET-OMat, screening and relaxations of candidate slabs, 5 runs (at most 128 atoms): from 50 s (1 face) to 3.6 min (15 faces) on 16 vCPUs, summing to 7.5 min.", "r²SCAN relaxation in a fixed cell, 2 runs (8 k-points, cell with vacuum): 71 s (60 atoms, 5 steps) and 2.6 min (90 atoms, 7 steps) on 16 vCPUs (AMD EPYC).", "r²SCAN single point, 19 runs: from 9 s (10 atoms, 153 k-points) to 4.8 min (80 atoms, 42 k-points, cell with vacuum) on 16 vCPUs (AMD EPYC), summing to 23 min.", "r²SCAN single point, 3 runs (10 atoms): from 28 s (144 k-points) to 31 s (160 k-points) on 4 vCPUs (AMD EPYC), summing to 88 s.", "r²SCAN single point with band energies (90 atoms, 10 k-points, bands at 14 k-points, cell with vacuum): 3.1 min on 16 vCPUs (AMD EPYC).", "r²SCAN single point with band energies (10 atoms, 100 k-points, bands at 1 k-point): 16 s on 4 vCPUs (AMD EPYC).", "HSE06 single point, 2 runs: 25 s (10 atoms, 100 k-points) and 3.0 min (60 atoms, 3 k-points, cell with vacuum) on 16 vCPUs (AMD EPYC).", "Together these used 11 vCPU-hours.", "These runs were for 7 cuts of its faces together."]}}